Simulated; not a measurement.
{"formula": "LaRhPdGe2", "space_group": "P4/nmm", "property": "orbital make-up of the electronic states", "method": {"name": "r²SCAN, with Löwdin's projections of the states", "program": "our DFT code", "known_error": "In our tests on 61 crystals, our DFT code and VASP agreed within 0.05 eV on a centre and 1 point on a share nine times in ten, but another choice of orbitals often changes a share by 10 to 60% of itself, and typically moves a centre by 0.1 eV, or by 0.3 for an early metal's d and 0.7 for a metal's p."}, "notes": ["Our DFT code projects the states on free atoms' orbitals, made orthogonal by Löwdin's method, and our own script averages over energy, so counts and shares are approximate.", "A shell's centre is the mean energy of the middle 80% of its filled states, over all its element's atoms, and its marks are the means around their 10% and 90% points. Its count includes its share of the bonds, so a formally empty shell has one too.", "Energies are from the Fermi level, and states are counted down to −12 eV, or −17 for La 5d, Ge 4s and Ge 4p. A shell may have gaps between its marks, so its centre is a mean and needn't be a level. Weight in a distant band can pull a mark far out, and the centre too.", "Densities of states are of both spins, and are converged to about 5%, except beside narrow peaks and in dips. Those at the Fermi level are averaged over about 0.1 eV, so beside a steep edge they take in its tail.", "The rest of the states lies in shells that aren't named, such as most elements' outer s, or in no orbital, as between the atoms. Most metals' empty p shells aren't projected on, so their neighbours' counts and shares take in part of that weight.", "The d shell of La is wide enough to take in part of the neighbours' states, so its weight in the filled states and at the Fermi level can be too high.", "The f shell of La is empty in the free atom, so its count is mixed in from other states, and its weight in the filled states and at the Fermi level depends much on the projection."], "caution": "The crystal's structure or ground state is in some doubt; see the notes after the results.", "values": {"filled_shells": {"La 5d": {"electrons_per_atom": 2.1, "centre_eV": -2.71, "lower_mark_eV": -7.8, "upper_mark_eV": -0.4}, "La 4f": {"electrons_per_atom": 0.2, "centre_eV": -2.05, "lower_mark_eV": -5.3, "upper_mark_eV": -0.3}, "Rh 4d": {"electrons_per_atom": 8.3, "centre_eV": -2.91, "lower_mark_eV": -4.7, "upper_mark_eV": -1.5}, "Pd 4d": {"electrons_per_atom": 9.2, "centre_eV": -3.84, "lower_mark_eV": -5.3, "upper_mark_eV": -2.2}, "Ge 4s": {"electrons_per_atom": 1.4, "centre_eV": -8.95, "lower_mark_eV": -10.5, "upper_mark_eV": -3.2}, "Ge 4p": {"electrons_per_atom": 2.7, "centre_eV": -3.36, "lower_mark_eV": -5.8, "upper_mark_eV": -0.7}}, "states_at_the_fermi_level_per_eV_per_atom": 0.4, "mean_states_per_eV_per_atom_in_ranges_from_the_fermi_level": {"−1.5 to 0 eV": 0.49, "−0.3 to 0 eV": 0.39, "0 to 0.3 eV": 0.49, "0 to 1.5 eV": 0.51}, "shares_at_the_fermi_level_percent": {"Ge 4p": 29, "La 5d": 29, "Rh 4d": 20, "Pd 4d": 9, "Ge 4s": 4, "La 4f": 3, "the rest": 5}, "states_at_the_fermi_level_per_eV_per_atom_of_its_element": {"La 5d": 0.59, "La 4f": 0.062, "Rh 4d": 0.41, "Pd 4d": 0.18, "Ge 4s": 0.041, "Ge 4p": 0.29}}, "structure": {"origin_choice": 2, "cell": {"a": 4.28, "c": 10.367}, "sites": [["La", "2c", 0.25, 0.25, 0.2533], ["Rh", "2a", 0.75, 0.25, 0], ["Pd", "2c", 0.25, 0.25, 0.6324], ["Ge", "2b", 0.75, 0.25, 0.5], ["Ge", "2c", 0.25, 0.25, 0.8768]], "relaxed_in": "r²SCAN", "starting_structure": "a calculated one from the Materials Project"}, "ground_state": {"method": "r²SCAN", "program": "our DFT code", "energy_above_hull_meV_per_atom": 2, "magnetic_order": "none"}, "notes_on_the_results": {"notes": ["Within 1.5 eV of the Fermi level the density of states, per eV and atom and averaged over about 0.1 eV, is highest (0.73) at +0.45 eV. Within 1.5 eV of the Fermi level it is lowest (0.35) at the upper end of that range.", "The remaining notes are on the crystal's structure and ground state.", "Learned potentials relaxed some other structures of this formula and put them higher, and DFT didn't calculate them, so one may still be lower."]}, "run_times": {"this_property": ["Our DFT code, r²SCAN single point with density of states (10 atoms, 256 k-points, 1,575-point k-mesh for the density of states): 18 s on 16 vCPUs (AMD EPYC)."]}}